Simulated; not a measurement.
{"material": "amorphous SiO₂/largely crystalline HfO₂ with an oxide layer of 75% Ga and 25% Ba", "family": "dipole layers between amorphous silica and largely crystalline hafnia", "design": {"dopant": "Ga", "codopant": "Ba", "share": 25}, "added_cations_1e14_per_cm2": {"Ba": 1.81, "Ga": 5.44}, "method": "Learned potentials made this structure. NEP89 quenched the two films, and PET-MAD relaxed them, and then, with every mass set to 25 u, melted the middle of the stack at 5000 K, held it at 3200 K for 4.5 ps, cooled it to 1400 K in 9 ps and then to 100 K, and relaxed it. r²SCAN at 500 eV (PAW, Γ point, dipole correction) then relaxed it for up to 12 steps, towards 0.12 eV/Å. Atoms tagged 0 stayed where the potentials put them, and those tagged 2 moved as one body. The undoped stacks' and crystalline oxides' values were calculated beforehand in the DFT code, with the same PAW files. A threshold shift is the vacuum step of a blank, which is the same stack with a layer of HfO₂, less this stack's.", "check_against_measurements": "This method missed its check: for six elements, differences between mean shifts were 0.32 V off, where 0.25 was allowed and predicting no change gives 0.44. That supports a large change's direction, and not its size. The other quantities are unchecked. No measured shift was compared for Ba. No measured shift was compared for Ga.", "limits": "There is no silicon channel, gate metal or fixed charge, and the layer was put at the interface by hand. The potentials have no explicit long-range electrostatics. PET-MAD's energies favour large dipoles more than r²SCAN's do, so it probably exaggerates differences between layers. The slab's free faces can set its gap. The melt's height is fixed by an assumed volume for each oxide, which the added thickness mostly repeats.", "note": "This is one small glass. Its step scatters from glass to glass by 0.6 to 1.2 V, depending on the layer, so only the mean of many is a prediction. A state's shares are as the DFT code divides it among the atoms, and another division would give other shares.", "zero_of_the_shifts": "The blank only adds HfO₂ to HfO₂, which should shift nothing, yet its vacuum step lies 0.26 ± 0.05 V from that of the stack with no layer, for an unknown cause. So the zero of these shifts is unsure by about that much, and those from the blank were mostly more negative than the measured ones.", "threshold_shift_of_all_cells_V": {"mean": -0.39, "standard_error": 0.079, "cells": 128, "mean_from_the_stack_with_no_layer": -0.126}, "r2SCAN": {"vacuum_step_hafnia_less_silica_eV": -0.57, "slab_gap_eV": 3.321, "highest_filled_state_shares": {"O": 0.95, "Si": 0.0, "Hf": 0.05, "Ga": 0.0, "Ba": 0.0}, "lowest_empty_state_shares": {"O": 0.53, "Si": 0.02, "Hf": 0.21, "Ga": 0.24, "Ba": 0.01}, "threshold_shift_V": -1.354, "largest_force_left_eV_per_angstrom": 0.113, "dopants": {"Ba": {"effective_coordination_number": 6.66, "oxygen_bond_angstrom": 2.73, "share_of_its_oxygens_on_Si": 0.43, "share_of_its_oxygens_on_Hf": 0.71}, "Ga": {"effective_coordination_number": 3.91, "oxygen_bond_angstrom": 1.862, "share_of_its_oxygens_on_Si": 0.32, "share_of_its_oxygens_on_Hf": 0.63}}, "Si_O_Si_bridges": 42, "oxygens_on_one_Si": 12, "O_O_bonds": 0}, "structure_from_the_learned_potentials": {"cell_angstrom": [10.5, 10.5, 29.0], "elements": "O O O O O Si O Si O O O O Si O Si O Si O Si O O O O Si O Si Si Si O Si O O O Si O Si Si O Si Si O O Si O O Si O Si O O O O O O O Si Si O O O O Si O O O O O O Si O O Si O O O O Hf O Hf Hf Hf Hf O O O O O O O Hf O O O O O O Hf O Hf Hf O O O O O O Hf O O O O Hf O Hf O O O Hf O Hf O O O O Hf O O O O O Hf Hf Hf O O Hf Hf O O Hf O Hf Hf Hf Ga O Ga O Ga Ga Ga O O O O Ba O Ga O O Ba O O", "tags": "1110100010101001100111111110100100011111110100100011001110100000010000101121112222212122212111212212111121221121212122222211221222121111121121121111111111111111111", "positions_angstrom": [[3.253, 10.225, 12.747], [3.581, 9.792, 9.661], [6.03, 3.296, 11.817], [7.817, 4.798, 8.079], [2.949, 7.156, 11.861], [1.522, 1.25, 6.329], [5.402, 3.393, 7.822], [4.64, 0.647, 6.46], [7.016, 10.244, 15.352], [2.52, 8.545, 5.508], [4.21, 4.242, 9.968], [1.077, 5.396, 6.809], [5.108, 0.028, 9.498], [9.558, 6.74, 8.04], [8.636, 4.002, 6.923], [9.209, 1.074, 9.102], [4.324, 6.639, 12.549], [3.071, 0.876, 6.214], [10.462, 2.067, 8.682], [2.686, 4.607, 15.468], [2.229, 7.457, 9.556], [7.663, 6.493, 10.137], [3.724, 9.726, 15.303], [1.709, 6.827, 10.905], [5.41, 0.998, 13.419], [9.572, 8.553, 11.668], [3.194, 9.018, 13.946], [1.106, 8.886, 6.226], [9.611, 4.923, 9.914], [4.436, 5.568, 5.827], [0.708, 10.421, 5.766], [0.576, 2.777, 10.024], [4.964, 9.688, 5.826], [10.241, 6.297, 6.621], [1.336, 2.779, 5.723], [8.213, 0.801, 15.378], [4.504, 3.758, 11.558], [8.292, 7.783, 12.303], [4.212, 0.978, 12.306], [8.204, 0.22, 10.089], [4.145, 5.015, 12.565], [1.56, 5.232, 10.7], [2.011, 4.146, 6.355], [9.147, 9.403, 10.379], [1.316, 8.785, 7.852], [4.153, 4.334, 8.307], [3.522, 2.47, 12.076], [5.995, 3.208, 6.298], [0.04, 7.7, 5.843], [4.352, 5.691, 7.448], [0.28, 7.484, 11.352], [2.543, 6.697, 16.947], [7.597, 3.036, 6.192], [9.241, 5.176, 5.954], [4.205, 7.705, 13.8], [0.289, 4.236, 10.725], [7.416, 6.509, 11.775], [9.753, 3.099, 7.664], [5.825, 6.839, 11.942], [5.626, 4.54, 5.433], [3.855, 8.33, 7.747], [4.02, 8.399, 6.118], [4.667, 7.1, 5.382], [5.421, 1.825, 5.694], [1.115, 1.322, 7.874], [6.742, 10.158, 9.53], [2.792, 3.655, 7.708], [5.012, 0.698, 8.044], [2.661, 8.774, 8.77], [3.067, 4.83, 5.313], [5.01, 0.814, 10.9], [8.626, 5.834, 9.009], [3.471, 8.645, 18.873], [5.664, 0.43, 20.033], [2.217, 2.057, 23.685], [5.696, 5.571, 19.917], [1.03, 0.168, 16.546], [5.452, 0.361, 17.65], [7.467, 8.454, 23.258], [2.215, 5.868, 22.163], [0.466, 8.456, 23.261], [0.467, 3.204, 23.26], [7.467, 6.981, 21.87], [7.942, 9.64, 18.419], [0.466, 9.706, 21.676], [9.73, 3.788, 14.97], [0.467, 1.733, 21.871], [5.718, 7.31, 23.684], [0.467, 4.456, 21.678], [5.19, 0.455, 15.674], [9.214, 9.748, 23.632], [1.74, 1.538, 15.145], [2.358, 5.827, 19.896], [9.248, 5.652, 20.15], [9.215, 2.057, 23.684], [0.384, 7.22, 18.804], [3.967, 8.454, 23.262], [7.465, 1.732, 21.87], [3.808, 0.044, 19.066], [5.716, 5.868, 22.162], [8.692, 7.605, 16.062], [1.536, 3.211, 19.439], [3.854, 4.154, 17.799], [0.217, 10.16, 18.349], [2.216, 7.308, 23.687], [9.017, 1.028, 19.988], [5.715, 0.619, 22.16], [9.216, 7.308, 23.686], [0.509, 8.634, 16.446], [2.194, 0.686, 20.056], [3.964, 4.454, 21.679], [0.513, 4.912, 19.42], [7.466, 9.705, 21.675], [10.212, 8.311, 14.656], [3.964, 9.704, 21.677], [7.76, 4.638, 17.196], [2.214, 9.749, 23.635], [2.216, 0.619, 22.161], [0.467, 6.982, 21.871], [9.216, 0.62, 22.159], [5.716, 2.058, 23.685], [5.716, 4.5, 23.637], [9.7, 0.072, 15.372], [0.165, 6.296, 14.474], [7.466, 3.204, 23.261], [3.966, 1.732, 21.872], [6.229, 3.079, 19.301], [3.966, 6.981, 21.874], [7.464, 4.455, 21.677], [2.213, 4.499, 23.638], [7.678, 4.759, 19.312], [9.216, 5.869, 22.162], [7.276, 0.956, 18.819], [0.337, 4.858, 17.307], [7.998, 5.333, 12.73], [2.81, 2.714, 16.329], [4.5, 4.03, 19.646], [9.216, 4.498, 23.634], [4.542, 2.317, 15.68], [9.369, 3.411, 16.848], [5.717, 9.75, 23.634], [0.395, 1.512, 19.374], [9.505, 8.392, 17.922], [3.966, 3.204, 23.262], [7.343, 6.435, 16.711], [0.331, 1.977, 17.315], [4.009, 5.59, 16.553], [7.875, 6.857, 18.462], [2.224, 7.321, 18.706], [9.572, 4.932, 13.582], [6.901, 1.888, 12.633], [10.445, 3.961, 12.271], [1.646, 8.677, 14.148], [8.067, 1.669, 16.821], [2.796, 0.895, 17.486], [6.151, 8.223, 19.688], [5.566, 6.442, 16.398], [1.244, 5.712, 15.941], [8.029, 1.087, 11.435], [9.294, 3.442, 18.983], [0.224, 1.479, 13.03], [8.087, 1.779, 14.077], [9.987, 9.442, 12.94]]}, "structure_after_r2SCAN": {"cell_angstrom": [10.5, 10.5, 29.0], "elements": "O O O O O Si O Si O O O O Si O Si O Si O Si O O O O Si O Si Si Si O Si O O O Si O Si Si O Si Si O O Si O O Si O Si O O O O O O O Si Si O O O O Si O O O O O O Si O O Si O O O O Hf O Hf Hf Hf Hf O O O O O O O Hf O O O O O O Hf O Hf Hf O O O O O O Hf O O O O Hf O Hf O O O Hf O Hf O O O O Hf O O O O O Hf Hf Hf O O Hf Hf O O Hf O Hf Hf Hf Ga O Ga O Ga Ga Ga O O O O Ba O Ga O O Ba O O", "tags": "1110100010101001100111111110100100011111110100100011001110100000010000101121112222212122212111212212111121221121212122222211221222121111121121121111111111111111111", "positions_angstrom": [[3.345, 10.342, 12.674], [3.594, 9.792, 9.656], [6.092, 3.403, 11.701], [7.817, 4.798, 8.079], [2.857, 7.125, 11.936], [1.522, 1.25, 6.329], [5.402, 3.393, 7.822], [4.64, 0.647, 6.46], [7.131, 10.574, 15.283], [2.52, 8.545, 5.508], [4.214, 4.322, 9.95], [1.077, 5.396, 6.809], [5.118, 0.028, 9.488], [9.558, 6.74, 8.04], [8.636, 4.002, 6.923], [9.201, 1.084, 9.047], [4.316, 6.723, 12.525], [3.071, 0.876, 6.214], [10.462, 2.067, 8.682], [2.792, 4.982, 15.301], [2.237, 7.503, 9.604], [7.663, 6.554, 10.088], [3.848, 9.94, 15.228], [1.668, 6.836, 10.911], [5.509, 1.13, 13.322], [9.564, 8.616, 11.604], [3.284, 9.189, 13.913], [1.106, 8.886, 6.226], [9.584, 4.91, 9.904], [4.436, 5.568, 5.827], [0.708, 10.421, 5.766], [0.566, 2.781, 10.028], [4.964, 9.688, 5.826], [10.241, 6.297, 6.621], [1.336, 2.779, 5.723], [8.307, 1.158, 15.279], [4.558, 3.855, 11.524], [8.214, 7.96, 12.207], [4.291, 1.096, 12.243], [8.212, 0.217, 10.038], [4.223, 5.093, 12.554], [1.56, 5.257, 10.593], [2.011, 4.146, 6.355], [9.192, 9.418, 10.27], [1.316, 8.785, 7.852], [4.153, 4.334, 8.307], [3.583, 2.574, 12.036], [5.995, 3.208, 6.298], [0.04, 7.7, 5.843], [4.352, 5.691, 7.448], [0.219, 7.468, 11.333], [2.619, 7.071, 16.791], [7.597, 3.036, 6.192], [9.241, 5.176, 5.954], [4.246, 7.843, 13.734], [0.295, 4.267, 10.688], [7.384, 6.645, 11.715], [9.753, 3.099, 7.664], [5.784, 6.95, 11.839], [5.626, 4.54, 5.433], [3.855, 8.33, 7.747], [4.02, 8.399, 6.118], [4.667, 7.1, 5.382], [5.421, 1.825, 5.694], [1.115, 1.322, 7.874], [6.742, 10.125, 9.519], [2.792, 3.655, 7.708], [5.012, 0.698, 8.044], [2.661, 8.774, 8.77], [3.067, 4.83, 5.313], [5.022, 0.918, 10.811], [8.626, 5.834, 9.009], [3.522, 9.088, 18.718], [5.734, 0.902, 19.899], [2.279, 2.536, 23.535], [5.75, 6.032, 19.757], [1.105, 0.567, 16.454], [5.533, 0.712, 17.534], [7.528, 8.934, 23.108], [2.277, 6.348, 22.013], [0.528, 8.935, 23.111], [0.528, 3.683, 23.11], [7.528, 7.461, 21.72], [8.024, 10.073, 18.312], [0.527, 10.185, 21.526], [9.815, 4.057, 14.89], [0.529, 2.212, 21.72], [5.779, 7.789, 23.534], [0.529, 4.935, 21.528], [5.282, 0.733, 15.568], [9.276, 10.228, 23.481], [1.836, 1.876, 15.011], [2.462, 6.265, 19.733], [9.31, 6.124, 20.001], [9.277, 2.536, 23.534], [0.47, 7.635, 18.682], [4.029, 8.934, 23.111], [7.527, 2.211, 21.72], [3.88, 0.478, 18.957], [5.777, 6.347, 22.012], [8.768, 7.982, 15.95], [1.613, 3.668, 19.298], [3.955, 4.523, 17.621], [0.294, 10.583, 18.254], [2.278, 7.787, 23.536], [9.076, 1.487, 19.845], [5.777, 1.098, 22.01], [9.278, 7.787, 23.536], [0.572, 9.037, 16.36], [2.272, 1.154, 19.913], [4.026, 4.933, 21.529], [0.584, 5.366, 19.293], [7.527, 10.184, 21.524], [10.287, 8.579, 14.598], [4.026, 10.184, 21.527], [7.842, 5.053, 17.076], [2.275, 10.229, 23.484], [2.277, 1.098, 22.011], [0.528, 7.462, 21.721], [9.278, 1.099, 22.009], [5.778, 2.538, 23.535], [5.777, 4.979, 23.486], [9.796, 0.444, 15.25], [0.182, 6.574, 14.365], [7.528, 3.683, 23.111], [4.028, 2.211, 21.721], [6.279, 3.534, 19.166], [4.028, 7.46, 21.724], [7.526, 4.934, 21.527], [2.275, 4.978, 23.487], [7.744, 5.208, 19.197], [9.278, 6.348, 22.011], [7.348, 1.39, 18.698], [0.396, 5.276, 17.176], [8.007, 5.506, 12.683], [2.949, 3.069, 16.149], [4.553, 4.493, 19.499], [9.277, 4.977, 23.484], [4.654, 2.606, 15.48], [9.449, 3.8, 16.764], [5.778, 10.229, 23.484], [0.469, 1.967, 19.256], [9.572, 8.806, 17.832], [4.028, 3.683, 23.112], [7.413, 6.828, 16.591], [0.426, 2.39, 17.198], [4.093, 5.977, 16.397], [7.925, 7.301, 18.33], [2.304, 7.746, 18.531], [9.611, 5.154, 13.495], [6.991, 2.034, 12.532], [10.47, 4.085, 12.244], [1.732, 8.886, 14.092], [8.154, 2.054, 16.695], [2.899, 1.306, 17.348], [6.204, 8.683, 19.526], [5.643, 6.837, 16.25], [1.334, 6.045, 15.799], [8.048, 1.092, 11.374], [9.376, 3.889, 18.882], [0.338, 1.614, 12.934], [8.178, 2.084, 13.942], [10.029, 9.561, 12.815]]}, "run_times": ["melt and quench of 2 cells with the learned potential PET-MAD, 64 runs (163 atoms): 2,168 to 7,586 s each on 4 vCPUs (AMD EPYC, Intel Xeon).", "r²SCAN relaxation, 128 runs (163 atoms): 116 to 710 s each on 16 vCPUs (AMD EPYC, Intel Xeon).", "HSE06 single point, 4 runs (163 atoms): 454 to 679 s each on 16 vCPUs (AMD EPYC)."]}